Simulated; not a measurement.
{"formula": "Zn2MnSbO6", "space_group": "P1", "property": "spontaneous polarisation and its reversal", "method": {"name": "r²SCAN+U (U = 1.7 eV on Mn), by the Berry phase along a path from a relaxed non-polar structure, at 0 K", "program": "The DFT code, with our own scripts for that structure, the path, the branch and the barrier", "known_error": "In our tests on 22 ferroelectric phases, the polarisation at 0 K was typically 28% from the one measured at finite temperature and usually too high, by half or more in all five with barriers under 5 meV per atom. At worst it was 6.6 times the measured one in SrBi₂Ta₂O₉ and 3.5 times in Sn₂P₂S₆, or 1.9 and 2.3 times other published values, which we took up only after seeing those misses. No measurement tests the barrier or the field."}, "notes": ["The polarisation is the change from the reference, a non-polar structure halfway to the reversed crystal, on the one branch that the Berry phase follows over 7 points of a path from there to the crystal, which are interpolated and not relaxed. It is the charge that this route carries, and one that moves other atoms, or turns whole molecules, can give another size or the opposite sign.", "The components add as vectors along the cell's oblique axes, and so aren't projections.", "The shifts of the crystal's sites run from the reference to the crystal, and are measured from the mean of the O atoms.", "References were sought only in the cell of the crystal's magnetic order. An antipolar order that needs a larger cell wasn't tried, and could lie far lower, even below the crystal.", "The values leave out spin–orbit coupling.", "The remaining notes are on the crystal's structure and ground state.", "In our tests on oxides, the gap in r²SCAN with a U missed measured ones by 0.5 eV on average, and was about as often too wide as too narrow.", "r²SCAN+U can choose the wrong magnetic order, or give one to a crystal that really has none."], "caution": "Some of these results are doubtful; see the notes after them.", "structure": {"cell": {"a": 5.074, "b": 5.203, "c": 5.343, "alpha": 63.14, "beta": 89.91, "gamma": 62.11}, "sites": [["Zn", "1a", 0, 0, 0], ["Zn", "1a", 0.4829, 0.0186, 0.4925], ["Mn", "1a", 0.267, 0.4602, 0.8409], ["Sb", "1a", 0.7694, 0.4551, 0.3479], ["O", "1a", 0.046, 0.2935, 0.1195], ["O", "1a", 0.1568, 0.2933, 0.6281], ["O", "1a", 0.3894, 0.5625, 0.1153], ["O", "1a", 0.5261, 0.5789, 0.6158], ["O", "1a", 0.6765, 0.9191, 0.1515], ["O", "1a", 0.8644, 0.9902, 0.6202]], "relaxed_in": "r²SCAN+U (U = 1.7 eV on Mn)", "starting_structure": "a calculated one from the Alexandria database"}, "values": {"spontaneous_polarisation_μC_per_cm2": 50.5, "switching_barrier_upper_bound_meV_per_atom": 17.5, "polar_well_depth_upper_bound_meV_per_atom": null, "ideal_switching_field_upper_bound_MV_per_cm": null, "its_components_along_the_axes_μC_per_cm2": {"a": -13.7, "b": 30.3, "c": -58.6}, "quanta_between_branches_μC_per_cm2": {"a": 75.8, "b": 77.8, "c": 79.9}, "shifts_along_the_polarisation_Å": {"Zn1": 0.27, "Zn2": 0.92, "Mn": 0.16, "Sb": 0.12, "O1": 0.02, "O2": 0.08, "O3": -0.04, "O4": 0.06, "O5": -0.12, "O6": 0.01}, "reference_band_gap_eV": 1.51, "reference_energy_above_the_crystal_meV_per_atom": null, "reference_structure": {"space_group": "P-1", "cell": {"a": 5.096, "b": 5.201, "c": 5.361, "alpha": 117.36, "beta": 90.05, "gamma": 117.41}, "sites": [["Zn", "2i", 0.2587, 0.5333, 0.8169], ["Mn", "1a", 0, 0, 0], ["Sb", "1f", 0.5, 0, 0.5], ["O", "2i", 0.1214, 0.8567, 0.2308], ["O", "2i", 0.2478, 0.8674, 0.7531], ["O", "2i", 0.4021, 0.5342, 0.2514]]}}, "ground_state": {"method": "r²SCAN+U", "program": "dft", "energy_above_hull_meV_per_atom": 41, "magnetic_order": "antiferromagnetic"}, "notes_on_the_results": {"notes": ["Relaxed with its symmetry held, the reference came out 15.5 meV per atom above the crystal. It is given with its own axes, origin and order of sites.", "The path has a hump, 60% of the way from the crystal to the reference. It may be far smaller or absent on a better path, and another route could be easier. Without the hump, the barrier would be the reference's own height.", "The ideal field, which is too unsure to be given as a value, came out as at most 15.1 MV/cm, from the path's steepest slope of the energy against the polarisation, with the whole crystal turning over at once. Real crystals switch at far lower fields, by moving the walls between domains, if they don't break down first.", "The path has a gap at every point that was calculated.", "With a U this crystal's electrons have several states, which weren't searched again in the reference. That could therefore lie lower, so its energy, the well's depth and the field aren't given as values. Where a reference slides back into the crystal, it is relaxed again from a symmetric filling of the orbitals, which can leave it tens of meV per atom too high."]}, "run_times": {"this_property": ["r²SCAN+U relaxation (20 atoms, 48 k-points, spin-polarised, 8 steps): 24 s on 16 vCPUs (Intel Xeon).", "r²SCAN+U single point (20 atoms, 192 k-points, spin-polarised): 34 s on 16 vCPUs (Intel Xeon).", "r²SCAN+U single point with band energies, 2 runs (20 atoms, 192 k-points, spin-polarised): 36 s (bands at 30 k-points) and 41 s (bands at 133 k-points) on 16 vCPUs (Intel Xeon).", "r²SCAN+U single point with Berry-phase polarisation, 7 runs (20 atoms, 100 k-points, spin-polarised): 27 to 48 s each on 16 vCPUs (Intel Xeon), summing to 3.9 min.", "Together these used 98 vCPU-minutes."]}}